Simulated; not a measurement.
{"step": "AlCl2* + CuCl* → AlCl3* + Cu*", "face": "θ-CuAl₂(101)", "about": "Part of a network of reactions for the thermal atomic layer deposition of CuAl2 on itself. The slab was cut from the crystal at rev-vdW-DF2's lattice (a = 6.044, c = 4.870 Å), and is 6.3 Å thick, with its lowest 42% of atoms held and Al and Cu outermost. In rev-vdW-DF2 its surface energy is 20% above that of the lowest face that was tried, (001), at chemical potentials midway between those of the film's equilibria with its two neighbouring solids. In rev-vdW-DF2's tests of this slab with Cl, CO and an adatom, a finer k-mesh than the energies' moved an energy of adsorption by up to 0.03 eV (2.5%), a wider cell (where the site was the same) by 0.01 eV (1.1%), and more held layers by 0.11 eV (10.4%), where the percentages are of those energies' mean size. By rev-vdW-DF2's static energies this ending would take up more Al even at the film's Al-poor limit, so a lone fragment here binds to a face that would probably be partly covered. The film is taken to be this form of the crystal, though it may grow in another, or be amorphous.", "method": "Plane-wave PAW DFT in our DFT code. rev-vdW-DF2 made the structures and vibrations, from starts that learned potentials proposed, and r²SCAN+rVV10, optB88-vdW and RPBE are single points on those structures. optB88-vdW is close kin to rev-vdW-DF2, so their agreement shows little, and RPBE has no dispersion, so it binds large fragments too weakly. A star marks what is adsorbed. Each fragment is alone in its cell on a clean face, where a film that grows is crowded and rough. Energies are electronic, with no zero-point energy unless they say so. The slab is Al48Cu24, with its lowest 30 atoms held, in a cell of 1.41 nm² by 22.5 Å, with a dipole correction. Its k-mesh is 2×2 shifted for structures and 3×3 shifted for energies, which are extrapolated from a Gaussian smearing of 0.2 eV. Each energy had a search for lower electronic states. rev-vdW-DF2's also tested for a magnet, and the other methods have spin only where it found one. Wavenumbers are with the slab held still, so by the reduced mass the stretch of a bond to one of its atoms is too low, by up to about half where that atom is much the lighter. Reactants and products are each at their lowest found, and apart, from runs that aren't among those timed here. For a metal complex that any cycle doses, a whole silane, H2, O2, O3 and N2O, that is only among the forms in which it lands from the gas. Atoms count as bonded within 1.22 times the sum of their covalent radii plus 0.1 Å, and hollows of different stacking aren't told apart.", "search": "The learned potential PET-MAD began 18 scans and 40 guesses with the bonds half made, and refined the lowest, which it also tried at 24 other places. Another learned potential climbed from 32 copies of the lowest tops. DFT tried 2 of the lowest paths, and a lower one may exist. Moves between sites and conformers are taken to be faster than the step. One calculator jumped between all these structures, which is the likely cause of any warning on its trajectory's energy.", "known_errors": ["Against 15 barriers of small molecules on Ru, Rh, Ir and NiAl, derived from measurements (three are those of functionals that match molecular beams, one of them RPBE), the mean absolute error was 0.41 eV (46% of the mean size) in rev-vdW-DF2, 0.50 (55%) in r²SCAN+rVV10, 0.35 (39%) in optB88-vdW and 0.16 (18%) in RPBE. On average rev-vdW-DF2 put the 7 from the gas 0.56 eV (77%) too low, the 5 splittings on the surface 0.29 eV (31%) too low and the 3 recombinations 0.28 eV (22%) too high. In rev-vdW-DF2, 29 differences between them of over 0.2 eV (0.87 on average) were 58% off, and 86% had the right sign. So rev-vdW-DF2 missed our pass mark (0.2 eV and 25%, with differences under 50% off and 85% right in sign). RPBE met it. Trends between faces are barely tested. No measured case had a halogen, a precursor or a large ligand, or was on Mo or a silicide.", "In all 26 whole reactions that were checked against tabulated enthalpies (of metal halides, carbonyls and RuO₄), all four methods put the way from the gaseous precursor to the film too far uphill, by a mean 1.6 to 1.9 eV a molecule (47% to 57% of the mean size). Their spread doesn't show this error, and how it's shared among the steps is unknown.", "A random 162 steps were searched again on PET-MAD alone, about three times as hard and from another seed. In rev-vdW-DF2 its top was over 0.1 eV lower (about 14% of a typical barrier) in 24, and that much higher in 11. Only 10 of the lower ones were converged saddles that lead to the products, and those were at most 0.5 eV lower.", "As a test of the program alone, VASP made r²SCAN+rVV10 single points on the same structures for 1099 steps of smaller fragments without spin. Its barriers differed from our DFT code's by a mean 0.004 eV (0.6% of their mean size), and by at most 0.03."], "outcome": "On the lowest proposed path DFT couldn't converge this step's saddle, so the barrier is only an estimate, which may be too high or too low. The top is no stationary point: DFT relaxed it with its reacting coordinates held where PET-MAD's path was highest, and with springs on any other bond within the adsorbate that was about to part. ", "reaction_energy_eV": {"rev-vdW-DF2": -0.18, "r²SCAN+rVV10": -0.2, "optB88-vdW": -0.23, "RPBE": -0.21, "range": "0.05 eV, 24% of their mean size (0.05 eV without RPBE)", "signs": "agree"}, "in_rev-vdW-DF2": {"apart": {"AlCl2*": "Al to 1 Al and 1 Cu; Cl to 1 Al", "CuCl*": "Cu to 5 Al and 1 Cu; Cl to 1 Al", "AlCl3*": "Al to 1 Al and 1 Cu; Cl to 1 Al", "Cu*": "Cu to 5 Al and 1 Cu"}, "at_the_top": {"bonds_to_the_slab_Å": {"Al1–Cu(s)": [2.41], "Al1–Al(s)": [2.86, 3.07], "Cl2–Al(s)": [2.29], "Cu4–Al(s)": [2.4, 2.55, 2.58, 2.61, 2.72], "Cu4–Cu(s)": [2.54], "Cl5–Al(s)": [2.51]}, "own_bonds_Å": {"Al1–Cl2": 2.49, "Al1–Cl3": 2.14, "Al1–Cl5": 2.46, "Cu4–Cl5": 2.67}, "bader_charge_e": -1.53, "bader_charges_e": {"Al1": 1.72, "Cl2": -0.85, "Cl3": -0.8, "Cu4": -0.8, "Cl5": -0.8}, "work_function_eV": {"clean": 4.6, "with_it": 4.85}, "d_band_centre_of_the_bonded_atoms_when_clean_eV": -3.3, "largest_move_of_a_slab_atom_Å": 0.22, "wavenumbers_cm-1": "51i 20 43 58 81 90 99 114 138 151 153 185 252 268 485"}}, "run_times": ["a search for a fragment's poses with the learned potential PET-MAD (75 atoms): 573 s on 16 vCPUs (Intel Xeon).", "a search for a step's saddles with the learned potential PET-MAD (77 atoms): 1,541 s on 16 vCPUs (Intel Xeon).", "rev-vdW-DF2 search for a saddle and its ends in our DFT code, with the learned potential PET-MAD choosing the steps (77 atoms): 3,892 s on 16 vCPUs (AMD EPYC).", "rev-vdW-DF2 relaxation of a slab in our DFT code (72 atoms): 53 s on 16 vCPUs (Intel Xeon).", "rev-vdW-DF2 single point on a slab in our DFT code, with a search for lower electronic states, 3 runs (72 to 77 atoms): 18 to 421 s each on 16 vCPUs (AMD EPYC, Intel Xeon).", "r²SCAN+rVV10 single point on a slab in our DFT code, with a search for lower electronic states, 2 runs (72 to 77 atoms): 114 to 152 s each on 16 vCPUs (AMD EPYC, Intel Xeon).", "optB88-vdW single point on a slab in our DFT code, with a search for lower electronic states, 2 runs (72 to 77 atoms): 28 to 59 s each on 16 vCPUs (AMD EPYC, Intel Xeon).", "RPBE single point on a slab in our DFT code, with a search for lower electronic states, 2 runs (72 to 77 atoms): 21 to 29 s each on 16 vCPUs (AMD EPYC).", "searches for saddles and their ends with a learned potential, and not DFT (77 atoms): 33 s on one shared H100.", "rev-vdW-DF2 force constants of an adsorbate by finite differences in our DFT code (77 atoms): 614 s on 16 vCPUs (Intel Xeon)."]}